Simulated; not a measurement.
{"formula": "SrAg2SiSeS3", "space_group": "P1", "property": "piezoelectric response", "method": {"name": "r²SCAN, from the Berry phases and stresses of strained cells, the Born charges and the vibrations at Γ, at 0 K", "program": "dft", "known_error": "In our tests of r²SCAN on three crystals like wurtzite, d₃₃ was 2 to 20% from the measured one, and a soft crystal's coefficients, or those whose electrons' and atoms' parts largely cancel, can be much further off."}, "notes": ["The coefficients are the independent ones of one domain, in Voigt's notation, with x along a and y in the plane of a and b. e is for a held strain, and d for a free crystal. Both change sign in the inverted crystal.", "The remaining notes are on the crystal's structure and ground state.", "r²SCAN puts Cu's and Ag's filled d levels too high, so such a compound's gap is typically 0.6 to 1.1 eV too narrow, and can close."], "values": {"largest_longitudinal_e_C_per_m2": 0.44, "largest_longitudinal_d_pC_per_N": 11.3, "largest_shear_d_pC_per_N": 20.1, "size_of_hydrostatic_d_pC_per_N": 2.6, "largest_longitudinal_g_mV_m_per_N": 81.9, "largest_thickness_coupling_k2_percent": 1.9, "largest_shear_thickness_coupling_k2_percent": 4.2, "largest_clamped_film_e31f_C_per_m2": 0.4, "largest_harvesting_figure_GPa": 1.3, "e_C_per_m2": {"e11": 0.05, "e12": -0.08, "e13": -0.2, "e14": -0.03, "e15": 0.01, "e16": -0.02, "e21": 0.11, "e22": -0.08, "e23": -0.16, "e24": -0.13, "e25": 0.07, "e26": -0.06, "e31": 0.02, "e32": -0.29, "e33": -0.05, "e34": -0.19, "e35": 0.05, "e36": -0.03}, "d_pC_per_N": {"d11": 2.8, "d12": -0.5, "d13": -4.4, "d14": -2.0, "d15": 2.3, "d16": 0.1, "d21": 4.1, "d22": -1.0, "d23": -4.0, "d24": -9.3, "d25": 7.9, "d26": -1.7, "d31": 3.2, "d32": -4.5, "d33": 0.1, "d34": -12.9, "d35": 6.6, "d36": -0.4}}, "structure": {"cell": {"a": 6.167, "b": 6.19, "c": 6.189, "alpha": 111.87, "beta": 102.84, "gamma": 112.93}, "sites": [["Ag", "1a", 0, 0, 0], ["Ag", "1a", 0.4114, -0.0004, 0.3831], ["Sr", "1a", 0.2029, 0.5058, 0.6864], ["Si", "1a", 0.688, 0.4887, 0.1705], ["Se", "1a", 0.0402, 0.8768, 0.5289], ["S", "1a", 0.352, 0.493, 0.2], ["S", "1a", 0.6769, 0.1353, 0.1571], ["S", "1a", 0.7204, 0.4972, 0.838]], "relaxed_in": "r²SCAN", "starting_structure": "a calculated one from the Open Quantum Materials Database"}, "ground_state": {"method": "r²SCAN", "program": "dft", "energy_above_hull_meV_per_atom": 16, "magnetic_order": "none"}, "notes_on_the_results": {"notes": ["Elastic constants, with the atoms free and no field: C₁₁ = 74.2, C₁₂ = 44.3, C₁₃ = 30.7, C₂₂ = 94.0, C₂₃ = 35.7, C₃₃ = 62.7, C₄₄ = 17.0, C₅₅ = 14.3 and C₆₆ = 22.6 GPa, among others.", "The longitudinal e is largest in size along (x, y, z) = (0.09, 0.72, 0.69), at −0.44 C/m². Of that, −0.18 comes from the electrons with the atoms held, and −0.26 from the atoms' shifts, to which the vibration at 84 cm⁻¹ (37% Sr, 32% Ag, 15% S and 12% Se, by kinetic energy) gives −0.13.", "A plate's most nearly longitudinal thickness vibration has a coupling k² of up to 1.9%, with the plate's normal along (x, y, z) = (0.00, 0.68, 0.74). Along it, the static permittivity with the cell held is 14.9, and the stiffness against stretching is 72 GPa. A shear thickness vibration's k² is up to 4.2%, with the normal along (x, y, z) = (0.55, 0.39, 0.74). Its motion is along (x, y, z) = (0.79, −0.58, −0.20), with an e of 0.28 C/m² in size and a stiffness at zero field of 15.1 GPa. The static permittivity along that normal is 13.2.", "In a film that its substrate holds in the plane, the transverse coefficient e₃₁,f, which is the charge on its faces for a stretch in the plane, is up to 0.40 C/m² in size, with the film's normal along (x, y, z) = (0.00, 0.71, 0.71). With that normal, e₃₁,f is +0.40 C/m² for a stretch along (x, y, z) = (0.78, −0.44, 0.44), against +0.18 for one across that. Of the +0.40, +0.10 comes from the electrons with the atoms held, and +0.30 from the atoms' shifts, to which the vibration at 84 cm⁻¹ (37% Sr, 32% Ag, 15% S and 12% Se, by kinetic energy) gives +0.19. The harvesting figure e₃₁,f²/ε is up to 1.3 GPa, with the normal along (x, y, z) = (0.37, −0.21, 0.90), where e₃₁,f is 0.37 C/m² in size and the film's relative permittivity is 12.4.", "In size, the largest longitudinal d is 11.3 pC/N, along (x, y, z) = (−0.06, 0.70, 0.71). The largest voltage coefficient g of a plate with electrodes on its faces, which is d over the free crystal's permittivity, both along its normal, is 81.9 mV m/N, along (x, y, z) = (−0.04, 0.73, 0.68). The largest shear coefficient of any cut is 20.1 pC/N in size, with the field along (x, y, z) = (0.45, 0.39, 0.81), and the shear in a plane that contains the field. The hydrostatic coefficient, which is the polarisation that an equal pressure on all sides gives, is 2.6 pC/N in size."]}, "run_times": {"this_property": ["r²SCAN DFPT Γ-point phonons, permittivity and Born charges with their ground state (8 atoms, 5×5×5 k-mesh, further k-points of its own for the field's response): 3.2 min on 16 vCPUs (Intel Xeon).", "r²SCAN single point with Berry-phase polarisation, 13 runs (8 atoms, 6×6×6 k-mesh): 33 to 71 s each on 4 vCPUs, summing to 11 min.", "Together these used 95 vCPU-minutes."]}}